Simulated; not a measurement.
{"formula": "Y4MgAl12", "space_group": "Im-3m", "property": "plasma frequency and Fermi velocity", "method": {"name": "r²SCAN", "program": "The DFT code and BoltzTraP2 26.3.1", "known_error": "In our tests on 28 metals, its plasma frequencies missed the measured ones by 13% in the median and were mostly too high, most of all in the magnets Fe and FeSn, at 1.7 and 2.6 times the measured."}, "notes": ["BoltzTraP2 interpolated the bands from 413 irreducible k-points. The sums over the Fermi surface are at 300 K, without spin–orbit coupling. The plasma frequency is Drude's, unscreened. All electrons are taken to have one mean free path λ, which isn't calculated. Correlations that make electrons heavier are left out."], "values": {"plasma_frequency_eV": 3.64, "rms_fermi_velocity_1e5_m_per_s": 4.92, "resistivity_times_mean_free_path_1e-16_ohm_m2": 20.5}, "structure": {"cell": {"a": 8.783}, "sites": [["Y", "8c", 0.25, 0.25, 0.25], ["Mg", "2a", 0, 0, 0], ["Al", "12d", 0.25, 0, 0.5], ["Al", "12e", 0.3184, 0, 0]], "relaxed_in": "r²SCAN", "starting_structure": "a calculated one from the Alexandria database"}, "ground_state": {"method": "r²SCAN", "program": "dft", "energy_above_hull_meV_per_atom": 60, "magnetic_order": "none"}, "notes_on_the_results": {"notes": ["On their own k-mesh, these sums have 0.42 states per eV and atom at the Fermi level."]}, "run_times": {"this_property": ["r²SCAN single point with band energies (17 atoms, 5×5×5 k-mesh, bands at 16 k-points): 9 s on 4 vCPUs (Intel Xeon).", "r²SCAN single point with band energies, 8 runs (17 atoms, 5×5×5 k-mesh): from 6 s (bands at 35 k-points) to 21 s (bands at 320 k-points) on 16 vCPUs (AMD EPYC), summing to 2.0 min.", "BoltzTraP2, band interpolation and Boltzmann transport, 5 runs (17 atoms, 9 bands): from 6 s (16 irreducible k-points) to 11 s (413 irreducible k-points) on 4 vCPUs (AMD EPYC), summing to 38 s.", "Together these used 35 vCPU-minutes."]}}